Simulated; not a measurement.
{"step": "Mo(NH)I4* + H* → Mo(NH)I3* + HI*", "face": "β-Mo₂N(001)", "about": "Part of a network of reactions for the thermal atomic layer deposition of Mo2N on itself. The slab was cut from the crystal at rev-vdW-DF2's lattice (a = 4.244, c = 7.987 Å), and is 10.3 Å thick, with its lowest 67% of atoms held and Mo and N outermost. In rev-vdW-DF2 it had the lowest surface energy of 12 endings with the film's own formula, of 8 low-index faces that aren't polar, each in its smallest cell. In rev-vdW-DF2's tests of this slab with Cl, CO and an adatom, a finer k-mesh than the energies' moved an energy of adsorption by up to 0.03 eV (1.3%), a wider cell (where the site was the same) by 0.01 eV (0.4%), and more held layers by 0.01 eV (0.6%), where the percentages are of those energies' mean size. In rev-vdW-DF2 3.5% of the bulk crystal's phonon modes are imaginary, down to 125i cm⁻¹, so it may distort, though this slab didn't. By that functional's static energies this ending would take up more N wherever the film is stable, so a lone fragment here binds to a face that would probably be partly covered. Vibrations are taken on a rigid slab, so by the reduced mass the stretch of a bond to one of its N, other than H's, can be a quarter or more too low. The film is taken to be this form of the crystal, though it may grow in another, or be amorphous.", "method": "Plane-wave PAW DFT in our DFT code. rev-vdW-DF2 made the structures and vibrations, from starts that learned potentials proposed, and r²SCAN+rVV10, optB88-vdW and RPBE are single points on those structures. optB88-vdW is close kin to rev-vdW-DF2, so their agreement shows little, and RPBE has no dispersion, so it binds large fragments too weakly. A star marks what is adsorbed. Each fragment is alone in its cell on a clean face, where a film that grows is crowded and rough. Energies are electronic, with no zero-point energy unless they say so. The slab is Mo72N36, with its lowest 72 atoms held, in a cell of 1.08 nm² by 27.5 Å, with a dipole correction. Its k-mesh is 2×2 shifted for structures and 3×3 shifted for energies, which are extrapolated from a Gaussian smearing of 0.2 eV. Each energy had a search for lower electronic states. rev-vdW-DF2's also tested for a magnet, and the other methods have spin only where it found one. Reactants and products are each at their lowest found, and apart, from runs that aren't among those timed here.", "search": "The learned potential PET-MAD began 36 scans and 80 guesses with the bonds half made, and refined the lowest.", "known_errors": ["Against 9 binding energies of H, O and small molecules on Ru, Rh and Ir, derived from measurements, the mean absolute error was 0.33 eV (29% of the mean size) in rev-vdW-DF2, 0.49 (43%) in r²SCAN+rVV10, 0.33 (29%) in optB88-vdW and 0.29 (25%) in RPBE. In rev-vdW-DF2, all of them were too strong. RPBE's error is mostly that of NH₃ and two alkanes, which it binds too weakly or not at all. In rev-vdW-DF2, 7 differences between them of over 0.2 eV (0.61 on average) were 25% off, and 100% had the right sign. So rev-vdW-DF2 missed our pass mark (0.2 eV and 25%, with differences under 50% off and 85% right in sign). Trends between faces are barely tested. No measured case had a halogen, a precursor or a large ligand, or was on Mo or a compound.", "In all 26 whole reactions that were checked against tabulated enthalpies (of metal halides, carbonyls and RuO₄), all four methods put the way from the gaseous precursor to the film too far uphill, by a mean 1.6 to 1.9 eV a molecule (47% to 57% of the mean size). Their spread doesn't show this error, and how it's shared among the steps is unknown.", "A random 162 steps were searched again on PET-MAD alone, about three times as hard and from another seed. In rev-vdW-DF2 its top was over 0.1 eV lower (about 14% of a typical barrier) in 24, and that much higher in 11. Only 10 of the lower ones were converged saddles that lead to the products, and those were at most 0.5 eV lower.", "As a test of the program alone, VASP made r²SCAN+rVV10 single points on the same structures for 1099 steps of smaller fragments without spin. Its barriers differed from our DFT code's by a mean 0.004 eV (0.6% of their mean size), and by at most 0.03."], "outcome": "Its barrier is unknown, which doesn't show that the step is slow. The search with the potential found no path from these reactants to these products.", "reaction_energy_eV": {"rev-vdW-DF2": 1.09, "r²SCAN+rVV10": 1.15, "optB88-vdW": 1.04, "RPBE": 0.87, "range": "0.28 eV, 27% of their mean size (0.11 eV without RPBE)", "signs": "agree"}, "doubts": ["Some of these results are doubtful; see the notes after them."], "notes_on_the_results": {"doubts": ["Mo(NH)I4* has a pose 0.70 eV lower in rev-vdW-DF2 that counts as broken, though its Mo–I distance is only 3.69 Å, so its energy depends on where a bond is taken to end.", "Mo(NH)I3* had the program's warning on its electronic state: density in vacuum."]}, "run_times": ["a search for a fragment's poses with the learned potential PET-MAD (115 atoms): 1,310 s on 16 vCPUs (Intel Xeon).", "a search for a step's saddles with the learned potential PET-MAD (116 atoms): 2,834 s on 16 vCPUs (Intel Xeon)."]}